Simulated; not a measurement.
{"molecule": "Mo(CO)4(PMe3)", "what": "How tetracarbonyl(trimethylphosphine)molybdenum ionises, takes up an electron and breaks into ions, in the gas", "formula": "C7H9MoO4P", "ligands": {"CO": "carbonyl", "PMe3": "trimethylphosphine"}, "about": "Each species is calculated as one molecule in vacuum, in its lowest form found. Molecules are chosen to fill series, and some have never been made.", "series": ["The ions of M(CO)4(PMe3), in the gas", "The ions of Mo(CO)4L (L neutral), in the gas", "The ions of Mo(CO)ₙ(PMe3), in the gas", "Ions by the loss of CO from M(CO)4(PMe3), in the gas", "Ions by the loss of CO from Mo(CO)4L (L neutral), in the gas", "Ions by the loss of CO from Mo(CO)ₙ(PMe3), in the gas", "Ions by the loss of PMe3 from M(CO)4(PMe3), in the gas", "Ions by the loss of L from Mo(CO)4L (L neutral), in the gas", "Ions by the loss of PMe3 from Mo(CO)ₙ(PMe3), in the gas"], "method": {"program": "PySCF 2.15.1, with density fitting. Our own code converges most of its orbitals, by direct minimisation, moves the atoms, and does some of its sums in a faster order.", "structures": "Relaxed in ωB97X-D3(BJ) and def2-TZVP (def2-SVP on C and H past 12 atoms), with core potentials beyond Kr, and with diffuse s and p functions for an anion. Differences of its forces gave the harmonic vibrations. Hirshfeld's charges and spins rest on spherical, spin-restricted Hartree–Fock atoms in their ground configurations, with fractional fillings.", "search": "A neutral's shapes, conformers and spins were searched with the learned potential OrbMol-v2, and then with DFT. Each ion was relaxed in its likely spins, first in def2-SVP, from the neutral's structure, from forms that the potential proposed and, with up to 8 atoms, from stretched and bent ones. It's the lowest form that any start reached, even if its bonds changed. Other isomers weren't searched for, and may lie lower.", "energies": "Differences of single points on those structures, with all electrons and scalar relativity (X2C), in x2c-TZVPPall with diffuse s, p and d functions (on H, x2c-TZVPall with a diffuse s). Each electronic state is the lowest found in ωB97X-D3(BJ), and the other methods start from it. Open shells are unrestricted, and so is a singlet where that was found to lower it. The main method is ωB97M-V, whose VV10 term is added after convergence, and B2GP-PLYP is a double hybrid. Each species has the spin that is lowest in ωB97M-V, unless all three other functionals put another lower. PBE0, and r²SCAN more so, tend to spread a hole or an extra electron too widely, which makes such ions too stable. An anion counts only if it holds its electron, in ωB97M-V and at its own structure, since the energy of one that doesn't depends on the basis.", "shared_terms": "Every method's value includes the same spin–orbit shift, from two-component X2C with Boettger's screening, in a split-valence basis, with 30% exact and 70% non-collinear Slater exchange, whose spin part is scaled where a transition metal's spin would otherwise change. In tests that scaling itself lowered a state by up to 0.14 eV (2% of an ionisation energy), and which states had it isn't recorded. The shift can also miss much of a degenerate level's lowering, which matters most in small radicals of heavy metals. Adiabatic values and thresholds are for 0 K, with the same unscaled zero-point energies. Vertical ones have none. An affinity is positive where the anion lies below the neutral.", "neutrals_whose_search_was_refined_in_PBE0-D3(BJ)_in_dft": ["Mo(CO)4(PMe3)", "CO", "Mo(CO)4", "PMe3"]}, "checks_against_measurements": ["On 24 measured vertical ionisation energies of transition metals' compounds (d⁰ and d¹⁰ halides and oxides, metallocenes and two carbonyls), ωB97M-V is off by a mean of 0.22 eV (2.3%), which passes the limit of 5% that was set beforehand, as do its trends. It had no case like this one, so this counts as unchecked.", "On 23 measured adiabatic ionisation energies of transition metals' compounds (small oxides, carbonyls, Cp compounds and three monofluorides), ωB97M-V is off by a mean of 0.22 eV (2.9%), which passes the limit of 5% that was set beforehand, as do its trends. It had no case like this one, so this counts as unchecked.", "On 36 measured adiabatic electron affinities of transition metals' compounds (mostly oxides and carbonyls, with only two halides), ωB97M-V is off by a mean of 0.20 eV (9.8%), which passes the limit of 12% that was set beforehand, as do its trends. It had no case like this one, so this counts as unchecked.", "On 14 measured vertical detachment energies (two thirds of them of metal halides' closed-shell anions), ωB97M-V is off by a mean of 0.13 eV (2.7%), but that is too few to judge. It gave no value for 1 more. Its mean signed error is -2.0%, and its largest is 0.22 eV. Its differences between related molecules are 17% off, and 5 of the 5 that are clearly not zero have the right sign. The other methods' mean errors are PBE0-D3(BJ) 11.1% on 14, r²SCAN-D4 15.0% on 14, B2GP-PLYP-D3(BJ) 5.4% on 14, CCSD(T) 1.2% on 14.", "On 16 measured thresholds of dissociative ionisation (of halomethanes, three hydrides and three carbonyls), ωB97M-V is off by a mean of 0.25 eV (2.1%), which passes the limit of 3% that was set beforehand, as do its trends. It had no case like this one, so this counts as unchecked.", "Vertical affinities and the other thresholds have no check of their own."], "check_of_the_search": "120 of these molecules, of up to 25 atoms, were drawn at random and calculated again from other starts, with twice the search. Of 63 main-group ones, 59 kept their ionisation energies and adiabatic affinity within 0.05 eV (about 0.5% of an ionisation energy), and in 1 a value changed by over 0.2 eV or only one search found the ion. Of 57 with a transition metal, 54 kept their ionisation energies and adiabatic affinity within 0.05 eV (about 0.5% of an ionisation energy), and in none a value changed by over 0.2 eV or only one search found the ion.", "check_in_a_second_code": "Psi4 1.11 repeated ωB97M-V's single points for 56 small molecules drawn at random, from its own first guess and with no search for the electronic state. Of 99 adiabatic ionisation energies and affinities, 88 agree within 0.02 eV (about 0.2% of an ionisation energy, or 1% of an affinity), and 9 differ by over 0.1 eV. In 8 of those Psi4's total energies are the higher, as they would be if it stopped in a higher state. The median difference is 0.3 meV. ", "doubts": ["Some of these results are doubtful; see the notes after them."], "ionisation": {"vertical_ionisation_energy": {"eV": {"ωB97M-V": 7.31, "PBE0-D3(BJ)": 7.53, "r²SCAN-D4": 7.63, "B2GP-PLYP-D3(BJ)": 7.7}, "agreement": "They agree on its sign, and span 0.39 eV (5% of ωB97M-V's).", "of_which_eV": {"spin–orbit": -0.01}}, "adiabatic_ionisation_energy": {"eV": {"ωB97M-V": 6.96, "PBE0-D3(BJ)": 7.26, "r²SCAN-D4": 7.4, "B2GP-PLYP-D3(BJ)": 7.46}, "agreement": "They agree on its sign, and span 0.50 eV (7% of ωB97M-V's).", "of_which_eV": {"zero-point": -0.03, "spin–orbit": 0.0}}, "the_ion's_relaxation_from_the_neutral's_structure_in_ωB97M-V_eV": -0.33, "the_orbital_that_is_emptied_in_ωB97M-V": {"percent_on": {"Mo 4d": 70, "O 2p": 16, "C 2p": 11}, "rms_radius_Å": 1.8, "without_that_electron_it_is_a": "doublet"}}, "attachment": {"vertical_electron_affinity": {"eV": {"ωB97M-V": 1.09, "PBE0-D3(BJ)": 1.21, "r²SCAN-D4": 1.29, "B2GP-PLYP-D3(BJ)": 1.22}, "agreement": "They agree on its sign, and span 0.20 eV (18% of ωB97M-V's).", "of_which_eV": {"spin–orbit": 0.0}}, "adiabatic_electron_affinity": {"eV": {"ωB97M-V": 1.26, "PBE0-D3(BJ)": 1.42, "r²SCAN-D4": 1.55, "B2GP-PLYP-D3(BJ)": 1.41}, "agreement": "They agree on its sign, and span 0.29 eV (23% of ωB97M-V's).", "of_which_eV": {"zero-point": 0.05, "spin–orbit": 0.0}}, "anion's_vertical_detachment_energy": {"eV": {"ωB97M-V": 1.58, "PBE0-D3(BJ)": 1.69, "r²SCAN-D4": 1.75, "B2GP-PLYP-D3(BJ)": 1.66}, "agreement": "They agree on its sign, and span 0.17 eV (11% of ωB97M-V's).", "of_which_eV": {"spin–orbit": 0.0}}, "the_ion's_relaxation_from_the_neutral's_structure_in_ωB97M-V_eV": -0.13, "the_extra_electron's_orbital_in_the_relaxed_anion_in_ωB97M-V": {"percent_on": {"C 2p": 40, "Mo 4d": 22, "O 2p": 16, "Mo 5s": 5, "C 2s": 5, "beyond the free atoms' filled and partly filled shells": 8}, "rms_radius_Å": 2.2, "without_that_electron_it_is_a": "singlet"}}, "breaking": {"a_threshold_is": "The least energy that an electron has to bring, for two parts at rest in their lowest forms. An ion can appear later than that, since no barrier or rate of breaking is calculated, and attachment happens only at the molecule's resonances, which aren't calculated either. A negative threshold means that the step gives out energy. To break a bond into neutrals or an ion pair, an electron usually has to excite the molecule first, which can take several eV more than the energy given. Only the breaks that are listed were calculated, and another, such as one within a ligand or the loss of H2 or HX, may need less.", "breaks": [{"parts": [{"species": "Mo(CO)3(PMe3)", "name": "tricarbonyl(trimethylphosphine)molybdenum", "spins": {"Mo(CO)3(PMe3)": "singlet", "Mo(CO)3(PMe3)⁺": "doublet", "Mo(CO)3(PMe3)⁻": "doublet"}, "in_ωB97M-V_eV": {"adiabatic ionisation energy": 6.79, "adiabatic electron affinity": 0.88}}, {"species": "CO", "name": "carbon monoxide", "spins": {"CO": "singlet", "CO⁺": "doublet"}, "in_ωB97M-V_eV": {"adiabatic ionisation energy": 14.21}, "notes": ["No form of CO⁻ was found that holds its electron and lies less than 1 eV above CO, in ωB97X-D3(BJ) and without zero-point energy."]}], "thresholds": [{"bond dissociation energy at 0 K": "Mo(CO)4(PMe3) → Mo(CO)3(PMe3) + CO", "eV": {"ωB97M-V": 1.56, "PBE0-D3(BJ)": 1.77, "r²SCAN-D4": 1.81, "B2GP-PLYP-D3(BJ)": 1.75}, "agreement": "They agree on its sign, and span 0.25 eV (16% of ωB97M-V's).", "of_which_eV": {"zero-point": -0.09, "spin–orbit": 0.0}}, {"dissociative ionisation": "e⁻ + Mo(CO)4(PMe3) → Mo(CO)3(PMe3)⁺ + CO + 2 e⁻", "eV": {"ωB97M-V": 8.35, "PBE0-D3(BJ)": 8.79, "r²SCAN-D4": 8.92, "B2GP-PLYP-D3(BJ)": 8.97}, "agreement": "They agree on its sign, and span 0.62 eV (7% of ωB97M-V's).", "of_which_eV": {"zero-point": -0.11, "spin–orbit": 0.0}, "dissociation_energy_of_Mo(CO)4(PMe3)⁺_into_these_in_ωB97M-V_eV": 1.39}, {"dissociative ionisation": "e⁻ + Mo(CO)4(PMe3) → Mo(CO)3(PMe3) + CO⁺ + 2 e⁻", "eV": {"ωB97M-V": 15.77, "PBE0-D3(BJ)": 15.75, "r²SCAN-D4": 15.65, "B2GP-PLYP-D3(BJ)": 15.77}, "agreement": "They agree on its sign, and span 0.12 eV (1% of ωB97M-V's).", "of_which_eV": {"zero-point": -0.08, "spin–orbit": 0.0}, "dissociation_energy_of_Mo(CO)4(PMe3)⁺_into_these_in_ωB97M-V_eV": 8.81}, {"dissociative attachment": "e⁻ + Mo(CO)4(PMe3) → Mo(CO)3(PMe3)⁻ + CO", "eV": {"ωB97M-V": 0.68, "PBE0-D3(BJ)": 0.74, "r²SCAN-D4": 0.67, "B2GP-PLYP-D3(BJ)": 0.66}, "agreement": "They agree on its sign, and span 0.08 eV (12% of ωB97M-V's).", "of_which_eV": {"zero-point": -0.13, "spin–orbit": 0.0}, "dissociation_energy_of_Mo(CO)4(PMe3)⁻_into_these_in_ωB97M-V_eV": 1.94}, {"ion pair": "e⁻ + Mo(CO)4(PMe3) → Mo(CO)3(PMe3)⁻ + CO⁺ + e⁻", "eV": {"ωB97M-V": 14.89, "PBE0-D3(BJ)": 14.72, "r²SCAN-D4": 14.5, "B2GP-PLYP-D3(BJ)": 14.68}, "agreement": "They agree on its sign, and span 0.39 eV (3% of ωB97M-V's).", "of_which_eV": {"zero-point": -0.13, "spin–orbit": 0.0}}]}, {"parts": [{"species": "Mo(CO)4", "name": "tetracarbonylmolybdenum", "spins": {"Mo(CO)4": "singlet"}, "notes": ["Its ions weren't calculated here."]}, {"species": "PMe3", "name": "trimethylphosphine", "spins": {"PMe3": "singlet", "PMe3⁺": "doublet"}, "in_ωB97M-V_eV": {"adiabatic ionisation energy": 7.79}, "notes": ["No form of PMe3⁻ was found that holds its electron and lies less than 1 eV above PMe3, in ωB97X-D3(BJ) and without zero-point energy."]}], "thresholds": [{"bond dissociation energy at 0 K": "Mo(CO)4(PMe3) → Mo(CO)4 + PMe3", "eV": {"ωB97M-V": 1.8, "PBE0-D3(BJ)": 1.95, "r²SCAN-D4": 1.88, "B2GP-PLYP-D3(BJ)": 2.11}, "agreement": "They agree on its sign, and span 0.31 eV (17% of ωB97M-V's).", "of_which_eV": {"zero-point": -0.06, "spin–orbit": 0.0}}, {"dissociative ionisation": "e⁻ + Mo(CO)4(PMe3) → Mo(CO)4 + PMe3⁺ + 2 e⁻", "eV": {"ωB97M-V": 9.59, "PBE0-D3(BJ)": 9.53, "r²SCAN-D4": 9.39, "B2GP-PLYP-D3(BJ)": 9.79}, "agreement": "They agree on its sign, and span 0.40 eV (4% of ωB97M-V's).", "of_which_eV": {"zero-point": -0.08, "spin–orbit": 0.0}, "dissociation_energy_of_Mo(CO)4(PMe3)⁺_into_these_in_ωB97M-V_eV": 2.63}]}], "notes": ["Some or all of the channels that give an ion of Mo(CO)4 are missing here, and they may need much less than those given."]}, "structures": [{"species": "Mo(CO)4(PMe3)", "spin": "singlet", "in_ωB97X-D3(BJ)": {"parts": [{"part": "Mo", "count": 1, "Hirshfeld_charge_e": 0.21}, {"part": "CO", "count": 2, "distances_Å": {"Mo–C": 2.041}, "Hirshfeld_charge_e": -0.08}, {"part": "CO", "count": 1, "distances_Å": {"Mo–C": 1.92}, "Hirshfeld_charge_e": -0.18}, {"part": "CO", "count": 1, "distances_Å": {"Mo–C": 2.016}, "Hirshfeld_charge_e": -0.11}, {"part": "PMe3", "count": 1, "distances_Å": {"Mo–P": 2.463}, "Hirshfeld_charge_e": 0.23}], "angles_degrees": {"C–Mo–C": [88, 90, 91, 177], "C–Mo–P": [89, 90, 178]}, "zero_point_energy_eV": 4.062, "atoms_Å": "Mo 0.000 0.000 0.000; C 1.652 -1.177 0.227; O 2.586 -1.840 0.273; C 0.101 -0.321 -1.890; O 0.187 -0.481 -3.035; C -1.624 1.185 -0.347; O -2.523 1.842 -0.621; C -1.196 -1.611 0.199; O -1.871 -2.539 0.245; C 0.837 3.173 -1.522; P 1.462 1.957 -0.320; C 1.849 3.000 1.128; C 3.115 1.580 -0.983; H -0.116 3.588 -1.164; H 0.650 2.664 -2.478; H 1.555 3.993 -1.680; H 0.916 3.398 1.554; H 2.505 3.841 0.856; H 2.349 2.392 1.897; H 3.693 2.496 -1.176; H 3.663 0.948 -0.269; H 3.002 1.016 -1.921"}}, {"species": "Mo(CO)4(PMe3)⁺", "spin": "doublet", "⟨S²⟩_in_ωB97M-V": 0.75, "spins_relaxed": ["doublet", "quartet"], "starts_relaxed": {"by the learned potential": 48, "by DFT": 6}, "in_ωB97X-D3(BJ)": {"parts": [{"part": "Mo", "count": 1, "Hirshfeld_charge_e": 0.38, "Hirshfeld_spin": 0.73}, {"part": "CO", "count": 2, "distances_Å": {"Mo–C": 2.063}, "Hirshfeld_charge_e": 0.02, "Hirshfeld_spin": 0.0}, {"part": "CO", "count": 1, "distances_Å": {"Mo–C": 1.994}, "Hirshfeld_charge_e": 0.05, "Hirshfeld_spin": 0.12}, {"part": "CO", "count": 1, "distances_Å": {"Mo–C": 2.123}, "Hirshfeld_charge_e": 0.1, "Hirshfeld_spin": 0.1}, {"part": "PMe3", "count": 1, "distances_Å": {"Mo–P": 2.495}, "Hirshfeld_charge_e": 0.43, "Hirshfeld_spin": 0.05}], "angles_degrees": {"C–Mo–C": [90, 91, 92, 177], "C–Mo–P": [85, 88, 89, 175]}, "zero_point_energy_eV": 4.036, "atoms_Å": "Mo 0.000 0.000 0.000; C 1.687 -1.100 0.448; O 2.633 -1.692 0.656; C 0.211 -0.405 -1.941; O 0.356 -0.599 -3.053; C -1.631 1.188 -0.429; O -2.509 1.850 -0.708; C -1.233 -1.713 0.229; O -1.880 -2.637 0.282; C 0.817 3.214 -1.576; P 1.484 1.953 -0.461; C 1.834 2.833 1.089; C 3.109 1.554 -1.152; H -0.119 3.622 -1.167; H 0.604 2.768 -2.559; H 1.538 4.034 -1.706; H 0.898 3.194 1.540; H 2.487 3.697 0.892; H 2.339 2.162 1.799; H 3.698 2.471 -1.300; H 3.655 0.884 -0.472; H 2.991 1.048 -2.121"}}, {"species": "Mo(CO)4(PMe3)⁻", "spin": "doublet", "⟨S²⟩_in_ωB97M-V": 0.77, "spins_relaxed": ["doublet", "quartet"], "starts_relaxed": {"by the learned potential": 26, "by DFT": 4}, "in_ωB97X-D3(BJ)": {"parts": [{"part": "Mo", "count": 1, "Hirshfeld_charge_e": 0.07, "Hirshfeld_spin": 0.36}, {"part": "CO", "count": 2, "distances_Å": {"Mo–C": 2.017}, "Hirshfeld_charge_e": -0.28, "Hirshfeld_spin": 0.25}, {"part": "CO", "count": 1, "distances_Å": {"Mo–C": 1.921}, "Hirshfeld_charge_e": -0.31, "Hirshfeld_spin": -0.05}, {"part": "CO", "count": 1, "distances_Å": {"Mo–C": 2.002}, "Hirshfeld_charge_e": -0.24, "Hirshfeld_spin": 0.11}, {"part": "PMe3", "count": 1, "distances_Å": {"Mo–P": 2.417}, "Hirshfeld_charge_e": 0.05, "Hirshfeld_spin": 0.08}], "angles_degrees": {"C–Mo–C": [91, 92, 93, 98, 164], "C–Mo–P": [87, 88, 179]}, "zero_point_energy_eV": 4.015, "atoms_Å": "Mo 0.000 0.000 0.000; C -1.137 -1.236 -1.118; O -1.828 -1.914 -1.770; C 0.500 1.221 -1.396; O 0.781 1.982 -2.244; C 1.644 -1.101 -0.309; O 2.612 -1.703 -0.533; C 0.842 0.987 1.546; O 1.293 1.593 2.437; C -3.215 0.943 1.608; P -1.970 1.362 0.323; C -1.659 3.120 0.728; C -3.056 1.542 -1.140; H -2.715 0.927 2.588; H -3.597 -0.070 1.408; H -4.056 1.657 1.633; H -1.099 3.175 1.673; H -2.591 3.703 0.814; H -1.025 3.548 -0.063; H -3.909 2.213 -0.950; H -2.451 1.935 -1.971; H -3.425 0.548 -1.435"}}], "notes_on_the_results": {"doubts": ["ωB97M-V lies 0.45 eV outside the other functionals' range for e⁻ + Mo(CO)4(PMe3) → Mo(CO)3(PMe3)⁺ + CO + 2 e⁻ (and over 0.3 eV for the adiabatic ionisation energy), so the main value is unsure. In smaller compounds of transition metals where it did so, CCSD(T) usually lay towards the others."]}, "run_times": ["ωB97X-D3(BJ) relaxations of a neutral species, with its vibrations, and its single points in four functionals and with spin–orbit coupling, and its ions at that structure, its Hartree–Fock orbitals and its dipole in small fields, in PySCF, 2 runs (20 to 22 atoms): 2,648 to 3,126 s each on 16 vCPUs (AMD EPYC).", "search over the ions' shapes, conformers and spins, with the learned potential OrbMol-v2, 3 runs (13 to 22 atoms): 29 to 241 s each on 4 vCPUs (AMD EPYC).", "ωB97X-D3(BJ) relaxations of a cation, with its vibrations, and its single points in four functionals and with spin–orbit coupling, in PySCF, 2 runs (20 to 22 atoms): 2,537 to 3,963 s each on 16 vCPUs (AMD EPYC).", "ωB97X-D3(BJ) relaxations of an anion, with its vibrations, and its single points in four functionals and with spin–orbit coupling, in PySCF, 2 runs (20 to 22 atoms): 3,484 to 6,149 s each on 16 vCPUs (AMD EPYC).", "search over shapes, conformers and spins, with the learned potential OrbMol-v2 (20 atoms): 113 s on 4 vCPUs (AMD EPYC).", "ωB97X-D3(BJ) relaxations of a neutral species, with its vibrations, and its single points in four functionals and with spin–orbit coupling, and its ions at that structure, its Hartree–Fock orbitals and its dipole in small fields, in PySCF, 2 runs (2 to 13 atoms): 21 to 248 s each on 4 vCPUs (AMD EPYC).", "ωB97X-D3(BJ) relaxations of a cation, with its vibrations, and its single points in four functionals and with spin–orbit coupling, in PySCF, 2 runs (2 to 13 atoms): 26 to 298 s each on 4 vCPUs (AMD EPYC).", "ωB97X-D3(BJ) relaxations of an anion, in PySCF, 2 runs (2 to 13 atoms): 14 to 48 s each on 4 vCPUs (AMD EPYC).", "ωB97X-D3(BJ) relaxations of a neutral species, with its vibrations, and its single points in four functionals and with spin–orbit coupling, in PySCF (9 atoms): 640 s on 8 vCPUs (AMD EPYC)."]}